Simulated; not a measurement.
{"compound": "Cu3(C5HF6N2)3", "formula": "C15H3Cu3F18N6", "g_per_mol": 799.8, "ligands_with_charges_guessed_from_their_bond_lengths": {"C5HF6N2": "FC(F)(F)c1cc(C(F)(F)F)[n-]n1, bound by 2 N to 2 metal atoms"}, "crystal": "The start is a measured structure (at 100 K, H. V. Rasika Dias et al., 2005, doi:10.1021/ja0427146; COD 4111694). As it's used here, it's in P-1 and is made of molecules, with 2 C15H3Cu3F18N6 in a primitive cell.", "method": "Plane-wave PAW DFT in VASP 6.6.1, at 520 eV, without spin–orbit coupling. rev-vdW-DF2 relaxed the crystal, with its cell and in its starting symmetry unless a mode at Γ proved clearly unstable, and the free molecule. r²SCAN-D4, r²SCAN+rVV10 and, in all but the dearest crystals, PBE0-D4 are single points on those structures. The compound is taken to stay this crystal and to evaporate whole: melting, other crystal forms, the loss of a ligand and decomposition weren't calculated, so a value doesn't show that it can be sublimed. Each molecule is in a cube that keeps it over 9 Å from its images, with a dipole correction. The crystal's k-mesh is 2×2×2 for its energies, in a primitive cell of 9.1×11.4×12.2 Å. PBE0's exact exchange is cut off at 7 Å in both phases. No other size of molecule was tried in the vapour. Every method shares rev-vdW-DF2's harmonic vibrations. The crystal has no thermal expansion or disorder, which overstates the entropy of sublimation and the pressure. The gas is ideal, with one conformer and any mirror image. Above its melting point the real pressure is the liquid's, which is lower. The vibrations come from finite differences, of 0.007 Å in the gas and 0.015 Å in the crystal, in a cell of 180 atoms at one k-point, with Phonopy and no dipole–dipole correction. Imaginary modes count as real, and none as under 8 cm⁻¹. By our own approximation, each group that can turn has a weak further spring, so that its entropy tends to a free rotor's and doesn't grow without limit.", "known_errors": ["In a check against measurements, rev-vdW-DF2 met our marks for enthalpies and temperatures, but missed our mark for changes between like compounds. They're mostly halides, carbonyls, cyclopentadienyls and β-diketonates, with no amide or alkoxide. Some vibrations, single points and gases' shapes were redone after its first scores.", "On 69 measured crystals the enthalpy's mean error was 13% in rev-vdW-DF2, 13% in r²SCAN-D4, 19% in r²SCAN+rVV10 and 11% in PBE0-D4, with biases of +8%, +3%, +17% and +3%. Part of that is the measurements', as two of one compound differ by 13% on average, in the 39 that have several. In rev-vdW-DF2 the change between 92 like pairs was off by 14 kJ/mol (81% of its mean size), with the right sign in 40 of the 53 changes of 10 kJ/mol or more.", "On 29, the kelvins at which a measured pressure is reached were off by 8%, 12%, 8% and 12%, in that order of methods, and the pressures by a mean 1.0, 1.6, 1.0 and 1.7 powers of ten. For the 16 metal-organics, hypothetical packings included, log10 of the calculated pressure over the measured one averaged +1.2, +1.9, +0.1 and +2.4, and 9 M(acac)3's entropies of sublimation were 12 to 20% too high, which r²SCAN+rVV10's high enthalpies offset.", "Hypothetical packings were off by 24% in 25 enthalpies and 15% in 6 temperatures, in rev-vdW-DF2. The worst temperature, ZrBr4's, was off by -44%.", "A second DFT program, our DFT code, repeated 44 early crystals' static energies on the same structures. It differed by a mean 1.5% in r²SCAN+rVV10, but was always lower in rev-vdW-DF2: by 4 to 7% for compounds with carbon, and by up to 18% for halides.", "In small crystals, 680 eV (six tested) or finer grids (five) moved the static energies by 0.6% at most. Another 3 Å on the least vacuum and the mesh's least repeat (eleven) moved them by up to 0.3%, or 2% in SbI3. A larger cell for the vibrations moved six crystals' entropies by up to 1.6%, and their lowest optical modes by up to 7%, but in 39 whose first cell had forces of over 0.04 eV/Å it moved the entropy by up to 6%, and in 17 of those a low mode by 10 to 58%. ", "For a random 30 early molecules of over 35 atoms, a longer search of the gas's shapes, from another seed, gained at most 0.6 kJ/mol (0.3% of the static energy). "], "spin": {"net_unpaired_electrons": "0", "about": "No other spin of the crystal's own molecule was calculated. The monomer's spin was chosen separately."}, "sublimation": [{"change": "Cu3(C5HF6N2)3, crystal → Cu3(C5HF6N2)3, gas", "static_energy_kJ_per_mol": {"rev-vdW-DF2": 153.6, "r²SCAN-D4": 166.7, "r²SCAN+rVV10": 195.8, "PBE0-D4": 147.6, "range": "48.2 kJ/mol, 29% of their mean size"}, "enthalpy_at_298_K_kJ_per_mol": {"rev-vdW-DF2": 148.9, "r²SCAN-D4": 161.9, "r²SCAN+rVV10": 191.1, "PBE0-D4": 142.8, "range": "48.3 kJ/mol, 30% of their mean size"}, "entropy_at_298_K_and_1_bar_J_per_mol_K": 286, "zero_point_change_kJ_per_mol": -2.8}, {"change": "1/3 Cu3(C5HF6N2)3, crystal → CuC5F6HN2 (the monomer), gas", "static_energy_kJ_per_mol": {"rev-vdW-DF2": 302.5, "r²SCAN-D4": 324.9, "r²SCAN+rVV10": 337.5, "PBE0-D4": 295.9, "range": "41.6 kJ/mol, 13% of their mean size"}, "enthalpy_at_298_K_kJ_per_mol": {"rev-vdW-DF2": 294.3, "r²SCAN-D4": 316.7, "r²SCAN+rVV10": 329.3, "PBE0-D4": 287.7, "range": "41.6 kJ/mol, 14% of their mean size"}, "entropy_at_298_K_and_1_bar_J_per_mol_K": 238, "zero_point_change_kJ_per_mol": -6.6}], "vapour_pressure_over_the_crystal": {"°C": [25, 125, 175, 225], "log10_Pa": {"r²SCAN-D4": [-8.4, -1.4, 1.0, 2.8], "r²SCAN+rVV10": [-13.5, -5.2, -2.4, -0.2], "PBE0-D4": [-5.1, 1.1, 3.2, 4.8]}, "K_at_which_it_is_133_Pa_(1_Torr)": {"rev-vdW-DF2": 439, "r²SCAN-D4": 478, "r²SCAN+rVV10": 567, "PBE0-D4": 420, "range": "147 K, 31% of their mean size"}, "share_of_the_molecules_there": {"Cu3(C5HF6N2)3": {"rev-vdW-DF2": 1.0, "r²SCAN-D4": 1.0, "r²SCAN+rVV10": 1.0, "PBE0-D4": 1.0}, "CuC5F6HN2 (the monomer)": {"rev-vdW-DF2": 1.5e-20, "r²SCAN-D4": 4e-20, "r²SCAN+rVV10": 6.1e-16, "PBE0-D4": 3.2e-21}}}, "parts_of_the_first_static_energy_kJ_per_mol": {"parting_the_rigid_molecules_in_rev-vdW-DF2": 159.2, "their_relaxing_in_the_gas_in_rev-vdW-DF2": -5.6, "the_D4_term_of_r²SCAN-D4": 104.0, "the_D4_term_of_PBE0-D4": 175.3}, "in_rev-vdW-DF2": {"mean_bonds_Å": {"measured": {"Cu–N": 1.859}, "relaxed_crystal": {"Cu–N": 1.85}, "gas": {"Cu–N": 1.848}}, "crystal": {"density_g_per_cm3": 2.384, "short_contacts_between_molecules_Å": {"F···H": 2.52, "F···F": 2.82, "F···C": 3.17, "Cu···Cu": 3.77}, "lowest_optical_modes_at_Γ_cm-1": "15 19 26 27 29 31 34 36 36 36 38 41", "space_group": "P-1", "hall_symbol": "-P 1", "cell_Å_and_degrees": [9.073, 11.431, 12.225, 66.303, 74.705, 78.794], "fractional_sites": "Cu 0.8975 0.9378 0.4218; Cu 0.7433 0.8236 0.7075; Cu 0.6226 0.1012 0.5392; F 0.2242 0.8109 0.3100; F 0.0591 0.7040 0.2956; F 0.2653 0.5999 0.3667; F 0.9538 0.1738 0.0016; F 0.9570 0.9826 0.1494; F 0.1192 0.1154 0.1217; F 0.8924 0.6129 0.8916; F 0.8106 0.4676 0.8539; F 0.0521 0.4500 0.8650; F 0.5696 0.4954 0.2145; F 0.5705 0.4027 0.4114; F 0.4131 0.3487 0.3351; F 0.5259 0.6599 0.9498; F 0.6290 0.7500 0.0359; F 0.3788 0.7444 0.0803; F 0.2891 0.2329 0.6135; F 0.4346 0.3064 0.6836; F 0.2127 0.2406 0.7974; N 0.9687 0.7761 0.5192; N 0.8218 0.0974 0.3239; N 0.9091 0.7321 0.6413; N 0.7120 0.1703 0.3755; N 0.5737 0.9122 0.7730; N 0.5272 0.0331 0.7016; C 0.0806 0.5753 0.6014; C 0.7674 0.2833 0.1727; C 0.3804 0.9928 0.8905; C 0.0717 0.6821 0.4945; C 0.8551 0.1646 0.2020; C 0.9761 0.6117 0.6914; C 0.6791 0.2823 0.2851; C 0.4851 0.8869 0.8866; C 0.4114 0.0823 0.7715; C 0.1551 0.6987 0.3674; C 0.9703 0.1099 0.1187; C 0.9333 0.5357 0.8247; C 0.5592 0.3825 0.3111; C 0.5047 0.7607 0.9879; C 0.3372 0.2149 0.7179; H 0.1534 0.4858 0.6121; H 0.7668 0.3584 0.0833; H 0.2938 0.0025 0.9676"}, "gas": {"Cu3(C5HF6N2)3": {"search": "The learned potential OrbMol-v2 relaxed 16 shaken starts, with any groups turned, and no other isomer tried. DFT relaxed the shape that it has in the crystal's start, and the potential's lowest. The second ended lower, by 0.3 kJ/mol.", "ligand_atoms_at_bonding_distance": "Cu has 2 N (×3)", "dipole_D": 0.05, "symmetry_within_0.3_Å": {"symmetry_number": 6, "is_chiral": true}, "lowest_modes_cm-1": "9 10 17 22 22 26 27 29 30 31 39 39", "structure_Å": "Cu -1.487 0.482 -0.998; Cu 0.909 -1.570 -0.386; Cu 0.578 1.087 1.384; F -2.948 0.510 -3.793; F -4.255 -0.879 -2.711; F -3.615 -1.356 -4.759; F -3.191 3.252 -2.275; F -4.573 4.022 -0.748; F -4.365 1.851 -1.065; F 0.197 -5.075 -3.430; F 1.842 -3.661 -3.071; F 0.793 -4.564 -1.370; F -0.884 5.197 3.133; F 0.889 3.998 2.604; F -0.639 3.165 3.937; F 2.700 -4.176 1.099; F 3.697 -3.108 -0.536; F 4.807 -3.581 1.308; F 3.508 2.234 2.937; F 4.075 0.807 4.511; F 1.962 1.365 4.224; N -1.293 -1.045 -2.019; N -1.686 2.003 0.032; N -0.282 -1.919 -1.755; N -0.817 2.253 1.051; N 2.106 -1.212 0.974; N 1.972 -0.079 1.718; C -1.458 -2.743 -3.492; C -2.326 3.926 1.016; C 3.784 -1.182 2.477; C -2.002 -1.535 -3.063; C -2.596 3.005 0.007; C -0.377 -2.942 -2.636; C -1.196 3.408 1.646; C 3.194 -1.879 1.426; C 2.978 -0.056 2.623; C -3.202 -0.817 -3.581; C -3.680 3.033 -1.017; C 0.611 -4.059 -2.627; C -0.459 3.942 2.826; C 3.600 -3.183 0.826; C 3.130 1.084 3.573; H -1.796 -3.378 -4.302; H -2.868 4.833 1.256; H 4.664 -1.453 3.048"}, "CuC5F6HN2 (the monomer)": {"search": "The learned potential OrbMol-v2 relaxed 16 shaken starts, with its groups turned and its ligands swung about the metal. DFT relaxed the shape that it has in the crystal's start, and the potential's lowest. They ended within 0.3 kJ/mol. The potential then pulled loose donor atoms onto the metal, and searched again if that helped. DFT relaxed the result, which lowered it by 0.3 kJ/mol.", "net_unpaired_electrons": 0, "ligand_atoms_at_bonding_distance": "Cu has 1 N", "dipole_D": 5.9, "symmetry_within_0.3_Å": {"symmetry_number": 1, "is_chiral": true}, "lowest_modes_cm-1": "11 14 71 76 103 116 168 227 253 272 343 393", "structure_Å": "Cu -0.319 -2.498 0.564; F -0.749 3.719 0.423; F -2.427 2.574 1.268; F -0.583 2.819 2.424; F 0.773 -1.970 -2.126; F 2.587 -1.216 -1.157; F 1.672 -0.066 -2.791; N -0.791 0.172 1.045; N -0.138 -0.712 0.271; C 0.336 1.294 -0.591; C -0.506 1.381 0.530; C 0.546 -0.070 -0.725; C -1.067 2.609 1.161; C 1.387 -0.812 -1.693; H 0.729 2.093 -1.209"}}}, "doubts": ["Some of these results are doubtful; see the notes after them."], "notes_on_the_results": {"doubts": ["Free Cu3(C5HF6N2)3 has 2 modes under 15 cm⁻¹ in size. Unless it's only a group's turning, such a mode swings too far in the harmonic model, and each may overstate the pressure two to four times."]}, "run_times": ["r²SCAN single point on a molecule, to choose its spin, in VASP, 3 runs (15 to 45 atoms): 74 to 193 s each on 16 vCPUs (AMD EPYC).", "rev-vdW-DF2 relaxation of a crystal and its cell in VASP (90 atoms): 5,028 s on 16 vCPUs (AMD EPYC).", "rev-vdW-DF2 force constants of a crystal by finite differences in VASP, 11 runs (180 atoms): 4,314 to 8,429 s each on 16 vCPUs (AMD EPYC, Intel Xeon).", "phonons and free energies from the force constants, in Phonopy (90 atoms): 3 s on 4 vCPUs (Intel Xeon).", "single points on a crystal, up to r²SCAN+rVV10, in VASP (90 atoms): 1,574 s on 16 vCPUs (AMD EPYC).", "single points on a crystal, up to PBE0, in VASP (90 atoms): 27,026 s on 32 vCPUs (AMD EPYC).", "rev-vdW-DF2 single point on a molecule in its crystal's shape, in VASP (45 atoms): 410 s on 16 vCPUs (AMD EPYC).", "a search of a molecule's shapes, with the learned potential OrbMol-v2, 3 runs (15 to 45 atoms): 22 to 36 s each on 8 vCPUs (AMD EPYC, Intel Xeon).", "rev-vdW-DF2 relaxation of a molecule in VASP, 5 runs (15 to 45 atoms): 590 to 3,253 s each on 16 vCPUs (AMD EPYC, Intel Xeon).", "rev-vdW-DF2 force constants of a molecule by finite differences in VASP, 6 runs (15 to 45 atoms): 1,062 to 4,058 s each on 16 vCPUs (AMD EPYC, Intel Xeon).", "single points on a molecule, up to r²SCAN+rVV10, in VASP, 2 runs (15 to 45 atoms): 264 to 1,040 s each on 16 vCPUs (AMD EPYC).", "single points on a molecule, up to PBE0, in VASP, 2 runs (15 to 45 atoms): 168 to 955 s each on 16 vCPUs (AMD EPYC)."]}